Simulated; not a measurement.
{"conductor": "WSi2 (C11b)", "grain_boundary": "asymmetric 39° boundary (2 -1 2)/(3 -7 14)", "series": ["Asymmetric high-angle grain boundaries in WSi2 (C11b)"], "method_of_the_energies": "Plane-wave PAW DFT in our DFT code, at 0 K, without vibrations or spin–orbit coupling. The periodic cell has 297 atoms, and two boundaries about 17 Å apart, which an inversion makes alike. r²SCAN relaxed its atoms (to 0.015 eV/Å, on a coarser mesh, and without the program's test for saddles) and its third vector. The energies are single points on a mesh of 18 k-points in the whole zone, in a single layer along the normal, with a Gaussian smearing of 0.15 eV extrapolated to none, and with the search for lower electronic states on. Those in PBEsol and RPBE are on r²SCAN's structures, scaled evenly to each method's own bulk volume. The plane waves fade out smoothly around 450 eV in r²SCAN, 450 eV in PBEsol and 450 eV in RPBE. The boundary's energy is the excess over the perfect crystal, strained as each grain is, on the same k-points in the plane, so that much of their error cancels.", "method_of_the_resistance": "Landauer transmission at zero bias between two semi-infinite perfect crystals, from plane-wave PAW DFT in our DFT code, in r²SCAN, PBEsol, LAK (the meta-GGA of Lebeda, Aschebrock and Kümmel) and PBEsol+SOC (with spin–orbit coupling), all on one structure. The junction's potential comes from a slab of 506 atoms, with about 20 Å or more of each crystal, k-points that span 38 Å or more, a Gaussian smearing of 0.1 eV and no search for lower electronic states. Each crystal's potential comes from a bulk run of its own. The plane waves fade out smoothly around 330 eV in r²SCAN, 330 eV in PBEsol, 570 eV in LAK and 330 eV in PBEsol+SOC. The conductance per area, G, is averaged over the electrons' energies at 300 K, with the atoms at rest, and is summed over 114 inequivalent k-points in r²SCAN, on a fixed mesh of 16×14. With G₁ and G₂ the perfect crystals' ballistic conductances, the specific resistance is 1/G − (1/G₁ + 1/G₂)/2, a formula that takes the arriving electrons' directions to be randomised. 1 fΩ m² is 10⁻¹⁵ Ω m². The junction is one boundary of the periodic cell, cut midway to the next on each side, and not relaxed again. The program's second, refined self-consistent run was left out.", "structure_found_by": "Learned potentials only proposed the structures. 4 independent searches, and one more from their best, made 10,362 trials on the learned PET-MAD-XS, many with annealing, that varied the grains' slide and the boundary's number of atoms, and exchanged unlike atoms, at the crystal's own composition. The learned PET-MAD ranked the best, and another learned potential annealed the lowest again. r²SCAN relaxed 24 candidates, and this is the lowest that ended soundly, as the relaxation's mesh ranked them. No larger repeat was tried, and the search kept the boundary to a layer about 10 Å thick.", "tests": "These tests began from our usual meshes, which have a single layer of k-points along the normal. We tested one randomly drawn high-angle boundary in each of nine conductors, in r²SCAN. Grains about 1.7 times as thick changed the energy by at most 3%. Outside MoSi2, they changed the resistance by 4% in Cu and by under 2% in the rest. In six, 18 Å of each crystal in place of 11, and a finer sum over k-points, each changed the resistance by under 1%. MoSi2's changed by 7% with a longer slab and by 2% with a finer sum. Searches twice as long, from other seeds, changed the energy by at most 1.9% for eight boundaries in elemental metals and eight in compounds, but two of their resistances by 5 and 9%. For one boundary each in CoAl, RhAl, IrAl, NiSi and NiSi2, 22 Å of each crystal in place of 15 changed the resistance by at most 0.4%, though a crystal's potential had strayed by up to 0.5 eV. On 15 ordered grain boundaries in 11 conductors, 25 Å of each crystal in the slab changed the resistance by at most 0.5%. As a second code, SIESTA with TBtrans repeated 21 of our smaller general boundaries and faults in PBEsol, on the same structures and by the same formula. Of those, 9 had guests, and all were drawn at random. Our DFT code's whole resistance differed from SIESTA's by a median 0.9%, and by at most 19%.", "lab_check": "We found no usable measurement of the resistance of a boundary or fault in such a compound. On elemental metals' clean boundaries this method missed its lab check, as in earlier studies, since real polycrystals resisted up to several times as much. These energies haven't been compared with measurements.", "geometry": {"chosen": "At random, from the boundaries with unlike planes on the two sides that fit a small periodic cell, are turned by over 15° and lie over 10° from a symmetric one. It stands for a general boundary, but isn't a draw from a real film's.", "lower grain": {"plane": "(2 -1 2)", "along_x": "[0 -2 -1]"}, "upper grain": {"plane": "(3 -7 14)", "along_x": "[0 -2 -1]"}, "disorientation_deg": 39, "that_smallest_equivalent_rotation's_axis_from_the_boundary's_normal_deg": 90, "largest_strain_of_either_grain_in_the_plane_percent": 0.16, "r²SCAN_lattice_constants_A": [3.212, 3.212, 7.804]}, "doubts": ["Some of these results are doubtful; see the notes after them."], "energy_J_m2": {"r²SCAN": 2.41, "PBEsol": 2.36, "RPBE": 2.11}, "resistance": {"r²SCAN": {"specific_resistance_fOhm_m2": 13.5, "conductance_per_fOhm_m2": 0.04937, "perfect_crystal's_ballistic_conductance_per_fOhm_m2": {"lower grain": 0.143, "upper grain": 0.153}, "percent_of_channels_reflected": {"lower grain": 65.6, "upper grain": 67.7}, "percent_that_must_reflect_for_want_of_a_channel_at_the_same_wavevector_of_this_cell": {"lower grain": 20.0, "upper grain": 25.0}, "change_in_the_resistance_on_every_other_k_point_percent": -1.3}, "PBEsol": {"specific_resistance_fOhm_m2": 12.7, "conductance_per_fOhm_m2": 0.05268, "perfect_crystal's_ballistic_conductance_per_fOhm_m2": {"lower grain": 0.153, "upper grain": 0.165}, "percent_of_channels_reflected": {"lower grain": 65.5, "upper grain": 68.1}, "percent_that_must_reflect_for_want_of_a_channel_at_the_same_wavevector_of_this_cell": {"lower grain": 18.0, "upper grain": 24.0}, "change_in_the_resistance_on_every_other_k_point_percent": 1.0}, "LAK": {"specific_resistance_fOhm_m2": 13.1, "conductance_per_fOhm_m2": 0.04961, "perfect_crystal's_ballistic_conductance_per_fOhm_m2": {"lower grain": 0.138, "upper grain": 0.145}, "percent_of_channels_reflected": {"lower grain": 64.1, "upper grain": 65.9}, "percent_that_must_reflect_for_want_of_a_channel_at_the_same_wavevector_of_this_cell": {"lower grain": 21.0, "upper grain": 25.0}, "change_in_the_resistance_on_every_other_k_point_percent": -0.7}, "PBEsol+SOC": {"specific_resistance_fOhm_m2": 12.4, "conductance_per_fOhm_m2": 0.05273, "perfect_crystal's_ballistic_conductance_per_fOhm_m2": {"lower grain": 0.147, "upper grain": 0.16}, "percent_of_channels_reflected": {"lower grain": 64.2, "upper grain": 67.1}, "percent_that_must_reflect_for_want_of_a_channel_at_the_same_wavevector_of_this_cell": {"lower grain": 19.0, "upper grain": 25.0}, "change_in_the_resistance_on_every_other_k_point_percent": -1.0}}, "its_range_across_methods_as_percent_of_their_mean": 8.1, "resistivity_that_one_such_boundary_across_a_line_every_10_nm_would_add_uOhm_cm": {"r²SCAN": 135, "PBEsol": 127, "LAK": 131, "PBEsol+SOC": 124}, "resistance_over_that_of_a_wall_that_scatters_every_electron_at_random": {"r²SCAN": 2.0, "PBEsol": 2.0, "LAK": 1.9, "PBEsol+SOC": 1.9}, "copper_by_the_same_methods": {"of": "the mean of six asymmetric high-angle grain boundaries", "specific_resistance_fOhm_m2": {"r²SCAN": 0.185, "PBEsol": 0.184, "LAK": 0.19}, "this_one's_over_that": {"r²SCAN": 73, "PBEsol": 69, "LAK": 69}}, "another_form_of_this_boundary": {"about": "In r²SCAN, the highest form on which one of the searches ended, as the relaxation's mesh ranked them.", "energy_J_m2": 2.48, "specific_resistance_fOhm_m2": 20.5}, "the_boundary": {"about": "In r²SCAN, against the perfect crystal with as many atoms. An atom is disturbed if its dozen or so nearest neighbours lie, as a root mean square, over 0.26 Å from their places on either side, where one of the wrong element counts as missing.", "repeat's_area_A2": 119.5, "excess_volume_A3_per_A2": 0.43, "disturbed_atoms_per_nm2": 45.2, "thickness_of_their_layer_A": 7.5, "change_in_pairs_within_2.92_A_per_nm2": {"Si–Si": -5.0, "Si–W": -19.2, "W–W": 1.7}, "shortest_distances_A": {"Si–Si": {"here": 2.3, "in_the_bulk": 2.58}, "Si–W": {"here": 2.38, "in_the_bulk": 2.61}, "W–W": {"here": 2.78, "in_the_bulk": 3.21}}, "roomiest_hole's_distance_to_its_atoms_A": {"here": 2.23, "in_the_bulk": 1.74}}, "structure": {"repeat_in_the_plane_A": [[10.1072, 0.0, 0.0], [1.9677, 11.8284, 0.0]], "lower_crystal": {"fills_the_heights_below_A": -0.114, "vectors_A": [[-4.0698, 5.9142, 0.0], [-6.0374, -5.9142, 0.0], [-2.0004, -3.9987, 0.6738]], "atoms_A": [["W", 0.984, 5.914, 0.0], ["Si", -1.037, 4.519, 0.903], ["Si", -3.03, 3.143, 1.793]]}, "atoms_between_A": [["W", 0.984, 5.914, 0.0], ["W", 5.054, 0.0, 0.0], ["Si", 5.034, 2.598, 0.237], ["Si", 11.075, 8.522, 0.237], ["Si", 5.039, 5.223, 0.444], ["Si", 11.077, 11.14, 0.446], ["W", 9.088, 1.912, 0.666], ["W", 5.018, 7.837, 0.675], ["Si", 9.074, 4.518, 0.898], ["Si", 5.0, 10.436, 0.913], ["Si", 9.074, 7.143, 1.11], ["Si", 3.034, 1.22, 1.128], ["W", 9.055, 9.748, 1.345], ["W", 3.019, 3.824, 1.346], ["Si", 2.997, 6.436, 1.571], ["Si", 7.071, 0.516, 1.58], ["Si", 7.073, 3.136, 1.79], ["Si", 3.003, 9.06, 1.806], ["W", 7.05, 5.739, 2.006], ["W", 2.984, 11.657, 2.027], ["Si", 7.032, 8.355, 2.241], ["Si", 0.997, 2.434, 2.242], ["Si", 1.003, 5.053, 2.47], ["Si", 7.038, 10.967, 2.481], ["W", 11.094, 7.659, 2.69], ["W", 5.051, 1.739, 2.703], ["Si", 5.023, 4.345, 2.911], ["Si", 11.077, 10.261, 2.959], ["Si", 5.035, 6.974, 3.125], ["Si", 9.105, 1.056, 3.146], ["W", 9.095, 3.649, 3.341], ["W", 5.011, 9.588, 3.389], ["Si", 9.077, 6.279, 3.564], ["Si", 3.031, 0.331, 3.637], ["Si", 9.073, 8.89, 3.812], ["Si", 3.038, 2.95, 3.84], ["W", 3.026, 5.56, 4.013], ["W", 9.044, 11.493, 4.04], ["Si", 7.072, 2.271, 4.249], ["Si", 2.985, 8.174, 4.293], ["Si", 7.069, 4.863, 4.485], ["Si", 2.983, 10.775, 4.545], ["W", 7.038, 7.499, 4.671], ["W", 1.027, 1.555, 4.689], ["Si", 0.997, 4.179, 4.959], ["Si", 7.047, 10.083, 4.976], ["Si", 11.109, 6.78, 5.219], ["Si", 5.051, 0.857, 5.22], ["W", 11.075, 9.417, 5.382], ["W", 5.034, 3.436, 5.416], ["Si", 5.037, 6.085, 5.537], ["Si", 9.082, 0.205, 5.643], ["Si", 5.003, 8.712, 5.857], ["Si", 9.114, 2.786, 5.858], ["W", 9.047, 5.387, 5.907], ["W", 4.976, 11.268, 6.188], ["Si", 9.108, 7.968, 6.247], ["Si", 3.022, 2.043, 6.325], ["Si", 2.995, 4.645, 6.439], ["Si", 9.1, 10.61, 6.549], ["W", 7.084, 1.411, 6.631], ["W", 3.041, 7.281, 6.71], ["Si", 0.983, 0.631, 7.052], ["Si", 7.059, 6.541, 7.058], ["Si", 7.29, 3.922, 7.158], ["Si", 2.764, 9.824, 7.191], ["W", 7.132, 9.106, 7.353], ["W", 1.031, 3.241, 7.375], ["Si", 6.945, 11.764, 7.72], ["W", 5.066, 5.175, 7.867], ["Si", 5.105, 2.636, 7.901], ["Si", 11.091, 7.415, 8.092], ["W", 10.907, 11.474, 8.175], ["Si", 5.03, 7.915, 8.188], ["Si", 9.806, 5.242, 8.295], ["W", 2.432, 5.279, 8.747], ["Si", 8.757, 7.834, 8.813], ["Si", 4.741, 11.652, 8.989], ["Si", 6.964, 1.071, 9.049], ["Si", 8.625, 10.337, 9.138], ["Si", 0.612, 1.438, 9.246], ["W", 8.714, 3.004, 9.342], ["Si", 6.832, 4.72, 9.52], ["W", 2.781, 8.124, 9.704], ["Si", 2.672, 2.851, 9.808], ["Si", 10.877, 9.606, 9.808], ["Si", 4.55, 6.396, 9.847], ["W", 4.661, 1.205, 10.007], ["Si", 10.755, 4.446, 10.363], ["Si", 6.753, 7.916, 10.42], ["Si", 4.72, 9.534, 10.496], ["W", 8.709, 6.075, 10.505], ["W", 2.665, 11.141, 10.726], ["Si", 8.76, 0.851, 10.806], ["Si", 6.655, 2.596, 10.901], ["W", 4.648, 4.216, 11.008], ["Si", 2.589, 5.93, 11.2], ["Si", 10.749, 7.51, 11.25], ["Si", 6.765, 10.821, 11.324], ["W", 8.769, 9.163, 11.383], ["Si", 2.697, 0.676, 11.579], ["W", 0.639, 2.318, 11.688], ["Si", 8.714, 3.901, 11.836], ["Si", 6.682, 5.628, 11.937], ["W", 4.688, 7.319, 12.076], ["Si", 2.672, 8.97, 12.148], ["Si", 10.707, 10.589, 12.219], ["W", 6.725, 0.421, 12.414], ["Si", 4.685, 2.047, 12.468], ["Si", 2.655, 3.68, 12.573], ["W", 10.747, 5.363, 12.774], ["Si", 8.716, 7.014, 12.852], ["Si", 6.704, 8.692, 12.933], ["W", 4.681, 10.318, 13.046], ["Si", 0.673, 0.131, 13.134], ["Si", 8.729, 1.78, 13.278], ["W", 6.694, 3.451, 13.395], ["Si", 4.679, 5.101, 13.465], ["Si", 2.657, 6.77, 13.637], ["W", 10.742, 8.41, 13.726], ["Si", 8.719, 10.073, 13.822], ["Si", 6.671, 11.699, 13.908], ["W", 2.672, 1.536, 14.06], ["Si", 0.658, 3.177, 14.169], ["Si", 8.713, 4.835, 14.302], ["W", 6.7, 6.499, 14.419], ["Si", 4.697, 8.166, 14.529], ["Si", 2.645, 9.804, 14.624], ["W", 10.734, 11.444, 14.735], ["Si", 6.723, 1.263, 14.812], ["Si", 4.687, 2.923, 14.954], ["W", 2.669, 4.581, 15.069], ["Si", 10.754, 6.243, 15.191], ["Si", 8.716, 7.894, 15.311], ["W", 6.698, 9.54, 15.418], ["Si", 4.676, 11.194, 15.5], ["Si", 0.661, 1.009, 15.631], ["W", 8.743, 2.662, 15.743], ["Si", 6.721, 4.32, 15.847], ["Si", 4.681, 5.974, 15.972], ["W", 2.663, 7.633, 16.088], ["Si", 10.747, 9.285, 16.187], ["Si", 8.705, 10.932, 16.307], ["W", 4.713, 0.754, 16.412], ["Si", 2.694, 2.405, 16.513], ["Si", 10.757, 4.057, 16.649], ["W", 8.739, 5.714, 16.759], ["Si", 6.717, 7.372, 16.87], ["Si", 4.678, 9.024, 16.996], ["W", 2.652, 10.671, 17.09]], "upper_crystal": {"fills_the_heights_above_A": 17.143, "vectors_A": [[10.1072, 0.0, 0.0], [1.9677, 11.8284, 0.0], [4.0229, 4.9581, 0.3364]], "atoms_A": [["W", 0.684, -1.157, 17.09], ["Si", -1.332, -1.678, 18.667], ["Si", -3.321, -2.193, 20.222]]}}, "notes_on_the_results": {"doubts": ["Fewer than two of the independent searches ended on a form that r²SCAN puts within 0.03 J/m² of this one, so a lower one may well exist.", "In r²SCAN, PBEsol, LAK and PBEsol+SOC: a crystal has few channels. "]}, "run_times": ["r²SCAN relaxation of the bulk, in our DFT code (3 atoms): 50 s on 16 vCPUs (AMD EPYC).", "r²SCAN relaxation of the two strained crystals, in our DFT code (3 atoms): 43 s on one H100.", "search for the boundary's low forms, on the learned potentials PET-MAD-XS and PET-MAD, 5 runs: 6,718 to 6,765 s each on 32 vCPUs (AMD EPYC, Intel Xeon).", "anneals by molecular dynamics, and relaxations with a learned potential, and not DFT, 3 runs (270 to 297 atoms): 247 to 395 s each on one shared H100.", "r²SCAN relaxation of a form of the boundary, in our DFT code, 24 runs (270 to 297 atoms): 219 to 1,205 s each on 16 vCPUs (AMD EPYC, Intel Xeon, Intel Xeon 6975P-C, Intel Xeon Platinum 8488C).", "r²SCAN single points of the grains' perfect crystals, in our DFT code, 2 runs (3 atoms): 6 to 63 s each on 16 vCPUs (AMD EPYC, Intel Xeon 6975P-C).", "r²SCAN single point of the bicrystal, in our DFT code (297 atoms): 118 s on one H100.", "PBEsol relaxation of the bulk, in our DFT code (3 atoms): 18 s on one H200.", "PBEsol single point of the bicrystal, in our DFT code (297 atoms): 56 s on one H100.", "PBEsol single points of the grains' perfect crystals, in our DFT code (3 atoms): 39 s on 16 vCPUs (Intel Xeon).", "RPBE relaxation of the bulk, in our DFT code (3 atoms): 15 s on one H200.", "RPBE single point of the bicrystal, in our DFT code (297 atoms): 60 s on one H100.", "RPBE single points of the grains' perfect crystals, in our DFT code (3 atoms): 40 s on 16 vCPUs (Intel Xeon).", "r²SCAN transmission in our DFT code, 2 runs (495 to 506 atoms): 373 to 381 s each on one H100.", "PBEsol transmission in our DFT code (506 atoms): 458 s on one H100.", "LAK transmission in our DFT code (506 atoms): 1,436 s on one H100.", "PBEsol+SOC transmission in our DFT code (506 atoms): 2,811 s on one H100.", "r²SCAN single point of the bicrystal, in our DFT code (276 atoms): 4,942 s on 32 vCPUs (Intel Xeon)."]}